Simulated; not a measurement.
{"formula": "MnScPaO6", "space_group": "P312", "property": "orbital make-up of the electronic states", "method": {"name": "r²SCAN+U (U = 1.7 eV on Mn), with Löwdin's projections of the states", "program": "our DFT code", "known_error": "In our tests on eleven compounds of Cr to Ni, VASP's U, which acts on other orbitals than our DFT code's, gave the d states 1 to 9 points more of the valence edge, in one made the lowest empty state another band's, and moved the d states' centre up by up to 0.4 eV and the anion's p down by up to 0.6 in the five where those were compared, while another choice of orbitals often changes a share by 10 to 60% of itself."}, "notes": ["Our DFT code projects the states on free atoms' orbitals, made orthogonal by Löwdin's method, and our own script averages over energy, so counts and shares are approximate.", "A shell's centre is the mean energy of the middle 80% of its filled states, over all its element's atoms, and its marks are the means around their 10% and 90% points. Its count includes its share of the bonds, so a formally empty shell has one too.", "What a shell has below the lowest energy that is counted, as in the 2s bands of N, O and F, is left out, so its count can be short.", "Energies are from the valence-band top, and states are counted down to −12 eV. A shell may have gaps between its marks, so its centre is a mean and needn't be a level. Weight in a distant band can pull a mark far out, and the centre too.", "The U lowers the filled states of the shell that it acts on and raises the empty ones, so these figures depend on its size.", "In reality the 5f states of Pa are much changed by spin–orbit coupling and by correlation, which are left out, so their figures are only a rough guide.", "The shares of the highest filled and the lowest empty state are means over any states that are degenerate with them. Those within 0.3 eV can differ, since a flatter band nearby can outweigh that state.", "The rest of the states lies in shells that aren't named, such as most elements' outer s, or in no orbital, as between the atoms. Most metals' empty p shells aren't projected on, so their neighbours' counts and shares take in part of that weight.", "The d shells of Sc and Pa are wide enough to take in part of the neighbours' states, so their weight in the filled states can be too high.", "The remaining notes are on the crystal's structure and ground state.", "Few compounds of Pa have been made, so a missing competing phase is likelier than usual.", "In our tests on oxides, the gap in r²SCAN with a U missed measured ones by 0.5 eV on average, and was about as often too wide as too narrow.", "r²SCAN+U can choose the wrong magnetic order, or give one to a crystal that really has none."], "structure": {"cell": {"a": 5.114, "c": 4.757}, "sites": [["Mn", "1a", 0, 0, 0], ["Sc", "1c", "1/3", "2/3", 0], ["Pa", "1f", "2/3", "1/3", 0.5], ["O", "6l", 0.3078, 0.0002, 0.7719]], "relaxed_in": "r²SCAN+U (U = 1.7 eV on Mn)", "starting_structure": "a calculated one from the Alexandria database"}, "values": {"filled_shells": {"Mn 3d": {"electrons_per_atom": 4.8, "centre_eV": -3.78, "lower_mark_eV": -5.1, "upper_mark_eV": -1.1}, "Sc 3d": {"electrons_per_atom": 1.2, "centre_eV": -2.68, "lower_mark_eV": -4.4, "upper_mark_eV": -1.0}, "Pa 6d": {"electrons_per_atom": 1.5, "centre_eV": -3.22, "lower_mark_eV": -4.8, "upper_mark_eV": -1.2}, "Pa 5f": {"electrons_per_atom": 1.4, "centre_eV": -1.92, "lower_mark_eV": -3.6, "upper_mark_eV": -0.7}, "O 2p": {"electrons_per_atom": 4.8, "centre_eV": -2.21, "lower_mark_eV": -4.3, "upper_mark_eV": -0.5}}, "shares_within_0.3_eV_of_the_valence_band_top_percent": {"O 2p": 91, "Mn 3d": 3, "Pa 5f": 1, "Sc 3d": 1, "Pa 6d": 1, "the rest": 3}, "shares_within_0.3_eV_of_the_conduction_band_bottom_percent": {"Mn 3d": 43, "O 2p": 27, "Pa 5f": 20, "Pa 6d": 3, "Sc 3d": 1, "the rest": 6}, "shares_of_the_highest_filled_state_percent": {"O 2p": 94, "Pa 5f": 1, "the rest": 5}, "shares_of_the_lowest_empty_state_percent": {"Mn 3d": 45, "O 2p": 24, "Pa 5f": 16, "Pa 6d": 5, "Sc 3d": 2, "the rest": 7}}, "ground_state": {"method": "r²SCAN+U", "program": "our DFT code", "energy_above_hull_meV_per_atom": 54, "magnetic_order": "antiferromagnetic"}, "run_times": {"this_property": ["Our DFT code, r²SCAN+U single point with density of states (18 atoms, 108 k-points, 1,014-point k-mesh for the density of states, spin-polarised): 50 s on 16 vCPUs (Intel Xeon)."]}}